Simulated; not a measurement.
{"formula": "Ag2BiAsS4", "space_group": "Imma", "property": "orbital make-up of the electronic states", "method": {"name": "r²SCAN, with Löwdin's projections of the states", "program": "our DFT code", "known_error": "In our tests on 61 crystals, our DFT code and VASP agreed within 0.05 eV on a centre and 1 point on a share nine times in ten, but another choice of orbitals often changes a share by 10 to 60% of itself, and typically moves a centre by 0.1 eV, or by 0.3 for an early metal's d and 0.7 for a metal's p."}, "notes": ["Our DFT code projects the states on free atoms' orbitals, made orthogonal by Löwdin's method, and our own script averages over energy, so counts and shares are approximate.", "A shell's centre is the mean energy of the middle 80% of its filled states, over all its element's atoms, and its marks are the means around their 10% and 90% points. Its count includes its share of the bonds, so a formally empty shell has one too.", "Energies are from the valence-band top, and states are counted down to −12 eV, or −17 for Bi 6s, Bi 6p, As 4s, As 4p and S 3p. A shell may have gaps between its marks, so its centre is a mean and needn't be a level. Weight in a distant band can pull a mark far out, and the centre too.", "The shares of the highest filled and the lowest empty state are means over any states that are degenerate with them. Those within 0.3 eV can differ, since a flatter band nearby can outweigh that state.", "The rest of the states lies in shells that aren't named, such as most elements' outer s, or in no orbital, as between the atoms. At the lowest empty state it is so large that the named shells are a poor description. Most metals' empty p shells aren't projected on, so their neighbours' counts and shares take in part of that weight.", "These states are calculated without spin–orbit coupling, which would split Bi 6p.", "The remaining notes are on the crystal's structure and ground state.", "r²SCAN puts Cu's and Ag's filled d levels too high, so such a compound's gap is typically 0.6 to 1.1 eV too narrow, and can close."], "values": {"filled_shells": {"Ag 4d": {"electrons_per_atom": 9.8, "centre_eV": -3.79, "lower_mark_eV": -4.9, "upper_mark_eV": -2.2}, "Bi 6s": {"electrons_per_atom": 2.0, "centre_eV": -10.63, "lower_mark_eV": -14.6, "upper_mark_eV": -2.9}, "Bi 6p": {"electrons_per_atom": 2.2, "centre_eV": null, "lower_mark_eV": null, "upper_mark_eV": -1.8}, "As 4s": {"electrons_per_atom": 2.0, "centre_eV": -10.73, "lower_mark_eV": -14.9, "upper_mark_eV": -2.4}, "As 4p": {"electrons_per_atom": 2.5, "centre_eV": null, "lower_mark_eV": null, "upper_mark_eV": -2.4}, "S 3p": {"electrons_per_atom": 4.7, "centre_eV": -3.54, "lower_mark_eV": -6.3, "upper_mark_eV": -1.1}}, "shares_within_0.3_eV_of_the_valence_band_top_percent": {"S 3p": 66, "Ag 4d": 19, "Bi 6s": 8, "As 4p": 2, "Bi 6p": 1, "As 4s": 1, "the rest": 3}, "shares_within_0.3_eV_of_the_conduction_band_bottom_percent": {"As 4p": 46, "S 3p": 12, "Bi 6p": 4, "Ag 4d": 1, "the rest": 37}, "shares_of_the_highest_filled_state_percent": {"S 3p": 64, "Ag 4d": 19, "Bi 6s": 9, "As 4p": 4, "the rest": 3}, "shares_of_the_lowest_empty_state_percent": {"As 4p": 45, "S 3p": 6, "Bi 6p": 2, "Ag 4d": 1, "the rest": 46}}, "structure": {"cell": {"a": 7.645, "b": 7.909, "c": 10.963}, "sites": [["Ag", "4a", 0, 0, 0], ["Ag", "4c", 0.25, 0.25, 0.25], ["Bi", "4b", 0, 0, 0.5], ["As", "4d", 0.25, 0.25, 0.75], ["S", "8h", 0, 0.0174, 0.7546], ["S", "8i", 0.2416, 0.25, 0.9922]], "relaxed_in": "r²SCAN", "starting_structure": "a calculated one from the Alexandria database"}, "ground_state": {"method": "r²SCAN", "program": "our DFT code", "energy_above_hull_meV_per_atom": 91, "magnetic_order": "none"}, "notes_on_the_results": {"notes": ["Part of Bi 6p lies far down, among the s bands, which pull its lower mark down to −13.6 eV, and can pull its centre too, which comes out at −5.34 eV, so neither is given as a value.", "Part of As 4p lies far down, among the s bands, which pull its lower mark down to −11.9 eV, and can pull its centre too, which comes out at −5.20 eV, so neither is given as a value."]}, "run_times": {"this_property": ["Our DFT code, r²SCAN single point with density of states (16 atoms, 5×5×5 k-mesh, 9×9×9 k-mesh for the density of states): 29 s on 16 vCPUs (AMD EPYC)."]}}